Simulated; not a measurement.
{"formula": "ScZrAl2", "space_group": "Pmmm", "property": "relaxed structure and formation energy", "method": {"name": "r²SCAN", "program": "dft", "known_error": "On alloys and other crystals with few anions or none in our tests, it missed measured formation enthalpies by 0.05 eV per atom and volumes by 1.5% on average. Its competing phases and elements may have used any of our builds. Put on one zero, their energies agreed within 0.13 meV per atom in nine of ten, but about one magnetic run in fifty ended in another state."}, "notes": ["A learned potential took the relaxation's first steps, and DFT finished it. No distortion of lower symmetry was looked for, except any that an order of spins or orbitals brings, so the crystal may be unstable against one.", "The hull is built from a list of measured and predicted phases of these elements, in the same method. Most of those were relaxed by a learned potential and then loosely by DFT, which in a few left the potential's cell as it was.", "In our tests the cohesive energies of 22 transition metals missed by 0.4 eV per atom on average, and a compound carries its elements' errors in proportion.", "The states at the Fermi level are averaged over about 0.1 eV.", "The formation energy is relative to hcp Sc (ferromagnetic in r²SCAN, unlike the real metal; the moments lower that metal by about 40 meV per Sc atom), ω-Zr (lower in r²SCAN than its usual form) and fcc Al."], "caution": "Some of these results are doubtful; see the notes after them.", "structure": {"cell": {"a": 3.039, "b": 4.16, "c": 6.102}, "sites": [["Sc", "1a", 0, 0, 0], ["Zr", "1c", 0, 0, 0.5], ["Al", "2t", 0.5, 0.5, 0.2517]], "relaxed_in": "r²SCAN", "before_relaxation": {"source": "a calculated one from the Alexandria database", "space_group": "Pmmm", "cell": {"a": 3.083, "b": 4.091, "c": 6.13}, "sites": [["Sc", "1a", 0, 0, 0], ["Zr", "1c", 0, 0, 0.5], ["Al", "2t", 0.5, 0.5, 0.2512]]}}, "values": {"formation_energy_eV_per_atom": -0.467, "energy_above_hull_meV_per_atom": 43, "cohesive_energy_eV_per_atom": 4.69, "band_gap_eV": 0.0, "states_at_fermi_level_per_eV_per_atom": 0.66, "unenhanced_sommerfeld_coefficient_mJ_per_K2_per_mol_of_atoms": 1.56, "density_g_per_cm3": 4.09, "volume_Å3_per_atom": 19.28, "magnetic_order": "antiferromagnetic", "kind_of_order_is_decided_in_this_method": false, "net_moment_μB_per_formula_unit": 0.0, "dimensions_of_bonding": 3, "is_polar": false, "nearest_neighbours_Å": {"Zr–Al": 2.99, "Sc–Al": 3.0}, "neighbours": {"Sc": "8 Al at 3.00 Å, 2 Sc at 3.04 Å and 2 Zr at 3.05 Å [cuboctahedron]", "Zr": "8 Al at 2.99 Å, 2 Zr at 3.04 Å and 2 Sc at 3.05 Å [cuboctahedron]", "Al": "4 Zr at 2.99 Å, 4 Sc at 3.00 Å and 4 Al (1 at 3.03, 2 at 3.04 and 1 at 3.07 Å) [cuboctahedron]"}, "lowest_mixture_of_other_formulas": [{"formula": "ScAl", "space_group": "Pbam", "share_of_atoms": 0.5, "formation_energy_eV_per_atom": -0.479, "structure_is_from": "OQMD"}, {"formula": "Zr6Al7", "space_group": "R-3m", "share_of_atoms": 0.325, "formation_energy_eV_per_atom": -0.558, "structure_is_by_analogy": true}, {"formula": "Zr4Al3", "space_group": "P6/mmm", "share_of_atoms": 0.175, "formation_energy_eV_per_atom": -0.512, "structure_is_from": "the Materials Project"}], "energy_above_that_mixture_meV_per_atom": 43}, "notes_on_the_results": {"notes": ["Another structure of this formula, one from Alexandria in space group P4/mmm, lies 4 meV per atom below the crystal, which counts as a tie, and has nearly the same volume.", "The magnetic order is undecided, since the lowest states are too close to rank with confidence. DFT often gives a metal weak moments that the real one lacks, so this one's may not be real."]}, "run_times": {"relaxation_and_ground_state": ["The learned potential PET-MAD, first guess at the structure, which DFT may not use (4 atoms): 10 s on 4 vCPUs (AMD EPYC).", "r²SCAN single point, 10 runs: from 4 s (4 atoms, 108 k-points, spin-polarised) to 22 s (8 atoms, 192 k-points, spin-polarised, light settings) on 4 vCPUs, summing to 1.7 min.", "r²SCAN single point, 4 runs (spin-polarised): from 6 s (16 atoms, 96 k-points, light settings) to 40 s (8 atoms, 1,344 k-points) on 16 vCPUs, summing to 79 s.", "r²SCAN relaxation, 5 runs (spin-polarised): from 9 s (8 atoms, 288 k-points, 5 steps) to 46 s (4 atoms, 2,808 k-points, 5 steps) on 16 vCPUs, summing to 2.1 min.", "r²SCAN single point with band energies (8 atoms, 1,344 k-points, bands at 260 k-points, spin-polarised): 23 s on 16 vCPUs (AMD EPYC).", "Together these used 69 vCPU-minutes."]}}